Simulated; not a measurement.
{"property": "XPS core-level shifts at a defect", "host": "monoclinic ZrO₂", "formula": "ZrO2", "space_group": "P2_1/c", "defect": "Hf on a site of Zr next to an interstitial H", "symbol": "Hf_Zr–H_i(+1)", "charge": 1, "series": ["Core-level shifts of Hf in monoclinic ZrO₂", "Core-level shifts of the host's atoms around a guest on a site of Zr next to an interstitial H in monoclinic ZrO₂"], "method": "Every value is calculated by DFT, and not measured, in the plane-wave PAW program VASP 6.6.1. The cell has 144 sites, on a lattice from r²SCAN in our DFT code, with one mean-value k-point, a cutoff of 410 eV and the PAW files H, Hf_sv_GW, O and Zr_sv. The start is the lowest state of this charge in an earlier search of many sites, shapes and spins, in r²SCAN and HSE06. Its relaxation is in the meta-GGA r²SCAN, as a closed shell. That state's bonds, charges and core levels are used to choose at most three atoms, within 5.5 Å of the defect. On that structure, r²SCAN, the screened hybrid HSE06 and the GGA PBEsol give each one's binding energy as the difference of two total energies (ΔSCF), without and with a whole core hole. Its electron leaves the cell, the valence electrons relax, and the atoms and the other core electrons are held. The hole has no spin, and there is no spin–orbit coupling. Such an energy holds a constant of the PAW file, so only its shift is given, from a reference in the same supercell. Our own code aligns each cell with the perfect one by its far atoms' core levels, and takes out the potential of a charged defect's images, as Kumagai and Oba's point charges (Phys. Rev. B 89, 195205) in the crystal's calculated static permittivity. Bader charges are from critic2, with the smooth valence density summed in the whole density's basins, so they can differ from all-electron ones. The warm-ups start from neutral atoms' density, which in a charged cell draws a harmless warning from VASP's mixer (BRMIX).", "definitions": "A positive shift is to a higher binding energy. It's that between two peaks of one sample, with one Fermi level, in the limit of few defects. A defect that moves the Fermi level also moves all the peaks together, which isn't counted. A charged defect's own potential is counted, with no screening by free carriers or by a nearby defect of the other sign. The initial-state part is from the Kohn–Sham core level in the ground state, and the screening part is the rest, which is negative where the electrons screen the hole better than at the reference. The final state is the one that an SCF with a closed shell reached, and there are no satellites, widths or intensities. Few atoms lie beside a dilute defect, so a shift doesn't show that its peak could be seen. A small v is a vacancy.", "lab_check": "This method missed its lab check, whose mark was a mean miss of 25%. On 36 shifts of a host's atom with one or two known bonds changed, r²SCAN's mean miss was 0.63 eV, or 56% of the measured shifts' mean size (59% in HSE06 and 52% in PBEsol). Of the 34 that were measured at 0.3 eV or more, it gave 33 the right sign and 1 almost no shift, but it gave the smaller shift of Si–H in silicon the wrong sign. All are lines of O, C, Si, Ge or As, so no metal's line was checked, and none was measured at a lone defect in a bulk crystal. They are of the same bond at a surface, at an interface or in a film, where its strain, screening and charge differ. Our shift was too large in 13 of the 14 where our defect was charged (mostly O–H), and too small in 15 of the 22 where it was neutral. On 6 shifts between two forms of a guest, mostly in heavily doped or implanted samples, r²SCAN's mean miss was 2.55 eV (89%), with every sign right. Most of that miss is from two shifts in SiO₂ between forms of opposite charge, which it made about 2.5 times too large.", "known_error": "In our tests in r²SCAN, a cell about twice as large moved 35 shifts at 16 charged defects by a mean 0.02 eV (1.5% of their mean size) and at most 0.08, and 12 shifts at 6 neutral ones by a mean 0.04 eV (6%) and at most 0.15, at a deep defect in silicon. A cutoff of 600 eV with harder PAW files for the light elements moved 20 shifts by a mean 0.01 eV (0.7%). Like atoms' core levels in the perfect cells differ by up to 0.04 eV, and mostly by under 0.01, so a shift of under 0.1 eV means little. Searching 61 defects again, with three times the random moves, found a lower state at 7 of their 183 stable charges (4%).", "notes": ["H has no core level.", "In our tests on a few gas molecules, this PAW file for Hf, with its frozen core, made Hf 4f shifts from the HfO₂ molecule's line about 0.3 eV (19%) larger than all-electron ΔSCF's in PySCF."], "lines": [{"line": "Hf 4f", "atom": "Hf2", "which": "the defect's own Hf", "neighbours_in_r²SCAN": "7 O at 2.07 to 2.18 Å and 1 H at 2.35 Å", "Bader_charge_in_r²SCAN_e": 2.64, "against": "the line of Hf_Zr(0) in the same crystal", "shift_eV": {"r²SCAN": 0.31, "HSE06": 0.33, "PBEsol": 0.29}, "agreement_between_methods": "The three methods agree on the sign. They span 0.04 eV, or 13% of their mean size.", "parts_in_r²SCAN_eV": {"initial_state": 0.3, "screening": 0.01}, "alignment_and_images_included_in_r²SCAN_eV": 0.17, "reference_sites_in_r²SCAN": [{"neighbours": "7 O at 2.04 to 2.25 Å", "Bader_charge_e": 2.65}]}, {"line": "O 1s", "atom": "O3", "which": "an O that is bonded to H, and is on or near a site of its own, 1.0 Å from the nearest part of the defect", "neighbours_in_r²SCAN": "1 H at 0.98 Å, 1 Hf at 2.18 Å, 2 Zr at 2.22 to 2.31 Å and 1 O at 2.60 Å", "Bader_charge_in_r²SCAN_e": -1.33, "against": "the line of O on the same kind of site in the perfect crystal", "shift_eV": {"r²SCAN": 2.45, "HSE06": 2.5, "PBEsol": 2.26}, "shift_from_the_mean_line_of_all_its_sites_eV": {"r²SCAN": 2.23, "HSE06": 2.25, "PBEsol": 2.04}, "agreement_between_methods": "The three methods agree on the sign. They span 0.24 eV, or 10% of their mean size.", "parts_in_r²SCAN_eV": {"initial_state": 1.64, "screening": 0.81}, "alignment_and_images_included_in_r²SCAN_eV": 0.16, "reference_sites_in_r²SCAN": [{"share": 0.5, "neighbours": "4 Zr at 2.15 to 2.27 Å", "Bader_charge_e": -1.36, "shift_from_the_mean_eV": 0.22}, {"is_this_atom's": true, "share": 0.5, "neighbours": "3 Zr at 2.05 to 2.16 Å", "Bader_charge_e": -1.3, "shift_from_the_mean_eV": -0.22}]}, {"line": "Zr 3d", "atom": "Zr13", "which": "of the Zr at and around the defect, the one with the largest initial-state shift, which is on or near a site of its own, 2.7 Å from the nearest part of the defect", "neighbours_in_r²SCAN": "7 O at 2.04 to 2.25 Å", "Bader_charge_in_r²SCAN_e": 2.67, "against": "the line of Zr in the perfect crystal", "shift_eV": {"r²SCAN": 0.36, "HSE06": 0.38, "PBEsol": 0.34}, "agreement_between_methods": "The three methods agree on the sign. They span 0.04 eV, or 11% of their mean size.", "parts_in_r²SCAN_eV": {"initial_state": 0.35, "screening": 0.01}, "alignment_and_images_included_in_r²SCAN_eV": 0.15, "reference_sites_in_r²SCAN": [{"neighbours": "7 O at 2.05 to 2.27 Å", "Bader_charge_e": 2.66}]}], "structure_in_r²SCAN": {"shape": "One H lies between the sites, with 1 O at 0.98 Å. One Hf lies on a 7-fold site of Zr, with 7 O at 2.07 to 2.18 Å and 1 H at 2.35 Å. Those two atoms are 2.35 Å apart.", "largest_force_eV_per_Å": 0.02, "triplet_above_the_closed_shell_at_this_structure_and_k_point_eV": 4.26, "nearest_and_most_shifted_atoms": {"columns": "atom, x, y and z (Å from the defect's middle), Bader charge (e), and initial-state shift (eV; Hf 4f, O 1s and Zr 3d) from its own site in the perfect crystal, or for one of the defect's own atoms from its reference", "rows": ["H1 1.158 0.105 -0.177 +0.63 –", "Hf2 -1.158 -0.104 0.178 +2.64 +0.30", "O3 0.789 0.879 0.299 -1.33 +1.64", "O4 0.199 -1.506 -0.544 -1.32 +0.24", "O5 -2.611 -1.204 1.166 -1.34 +0.28", "O6 -1.660 1.397 -1.228 -1.35 +0.19", "O7 -2.159 -1.118 -1.442 -1.35 +0.26", "O8 -0.264 -0.699 2.055 -1.30 +0.15", "O9 -2.063 1.472 1.377 -1.35 +0.23", "O10 2.562 -1.166 1.151 -1.36 +0.21", "O11 2.997 -1.087 -1.469 -1.36 +0.16", "Zr12 1.500 0.341 2.428 +2.66 +0.28", "Zr13 1.991 2.647 -0.295 +2.67 +0.35", "O14 1.192 1.914 -2.181 -1.30 +0.14", "O15 2.996 1.521 1.374 -1.36 +0.22", "Zr16 1.914 -2.682 -0.249 +2.66 +0.17", "O17 0.188 3.585 -0.492 -1.30 +0.24", "O18 2.154 -1.113 3.790 -1.35 +0.25", "O19 3.015 4.116 -1.475 -1.35 +0.31"]}, "references": {"Hf_Zr(0)": "One Hf lies on a 7-fold site of Zr, with 7 O at 2.04 to 2.25 Å."}, "primitive_cell_Å": ["5.1534 0.0000 -0.0098", "0.0000 5.2249 0.0000", "-0.8617 0.0000 5.2606"], "supercell_matrix": [[-1, -2, -1], [1, -2, 1], [-2, 1, 1]], "nearest_image_Å": 12.5}, "run_times": ["r²SCAN relaxation in VASP, with core levels and a triplet's single point, 2 runs (144 to 145 atoms): 529 to 4,865 s each on 16 vCPUs (AMD EPYC).", "r²SCAN relaxation of the perfect cell in VASP, with core levels and Bader charges (144 atoms): 405 s on 16 vCPUs (AMD EPYC).", "r²SCAN single point in VASP, and its Bader charges in critic2, 3 runs (144 to 145 atoms): 200 to 312 s each on 16 vCPUs (AMD EPYC, Intel Xeon).", "r²SCAN single points without a core hole and with each, in VASP, from a semilocal warm-up, 4 runs (144 to 145 atoms): 525 to 814 s each on 16 vCPUs (AMD EPYC, Intel Xeon).", "HSE06 single point without a core hole, in VASP, from a semilocal warm-up, 3 runs (144 to 145 atoms): 1,351 to 1,472 s each on 16 vCPUs (AMD EPYC).", "HSE06 single point with a core hole, in VASP, from a semilocal warm-up, 7 runs (144 to 145 atoms): 976 to 1,596 s each on 16 vCPUs (AMD EPYC, Intel Xeon).", "PBEsol single points without a core hole and with each, in VASP, from a semilocal warm-up, 4 runs (144 to 145 atoms): 236 to 651 s each on 16 vCPUs (AMD EPYC, Intel Xeon).", "PBEsol single point without a core hole, in VASP, from a semilocal warm-up (144 atoms): 140 s on 16 vCPUs (AMD EPYC)."]}